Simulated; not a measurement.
{"reaction": "TaF4(NCO) → TaF4 + NCO", "what": "Loss of NCO from tetrafluoro(isocyanato)tantalum as a radical, in the gas", "ligands": {"NCO": "isocyanato"}, "about": "Each species is calculated as one uncharged molecule in vacuum, in its lowest form found, whatever its form in a real solid, liquid or vapour. Molecules are chosen to fill series, and some have never been made.", "series": ["Loss of X from TaF4X as a radical, in the gas"], "method": {"program": "The DFT code, in Gaussian basis sets, with all electrons and scalar relativity (X2C).", "structures": "Shapes, conformers and spins were searched with the learned potential OrbMol-v2. The lowest few of each spin were then relaxed in PBE0-D3(BJ), which also gave the harmonic vibrations. That used x2c-TZVPPall on C and H, and the energies' basis on other atoms.", "energies": "Single points on those structures, each with a search for lower electronic states, in x2c-TZVPPall (quadruple zeta from K on) with added diffuse functions, and with no counterpoise correction. Open shells are unrestricted, and so is a singlet where that lowers it. Each species has the spin that is lowest in ωB97M-V, which is the main method. ωB97M(2) is a double hybrid. Its second-order term can fail badly for a partly filled d shell, above all in the first row.", "CCSD(T)": "On restricted Hartree–Fock orbitals, in x2c-TZVPPall, plus MP2's change on going to x2c-QZVPPall with added diffuse functions. Hf to Hg instead have cc-pwCVTZ-PP and cc-pwCVQZ-PP, with core potentials. The valence is correlated, with any shells just under it, and the rest is frozen. It isn't extrapolated to a complete basis.", "thermal_terms": "An ideal gas at 1 bar, of rigid rotors with PBE0-D3(BJ)'s unscaled harmonic vibrations. The entropy of modes under about 100 cm⁻¹ is damped by Grimme's formula. Only one conformer counts, so entropies and free energies of floppy molecules are rough. All the methods share these terms, and the spin–orbit shift.", "charges_and_bond_orders": "Intrinsic charges and spin populations come from the DFT code's own form of intrinsic atomic orbitals, and bond orders are Wiberg–Mayer indices in similar orbitals.", "spin_orbit_coupling": "Its shift is that of self-consistent two-component PBE0, in a triple-zeta basis with spin–orbit core potentials on heavy atoms. A light degenerate radical has its first-order lowering instead, and a free F, Cl or Br atom has its hydride's shift plus that lowering (an atom's from the DFT code's built-in PBE atom)."}, "check_against_measurements": "This reaction counts as unchecked, as the check had too few cases like it. On 30 measured transition metals' bond enthalpies (nearly all to F, Cl or methyl, and none of them to Zr or Hf), ωB97M-V is off by a mean of 18 kJ/mol (4.8%), and passes the marks that were set beforehand.", "check_of_the_search": "Of 139 random reactions that were searched again, with 2.5 times the effort and other random starts, 0 of 263 species and 2 of 32 saddles came out over 4 kJ/mol lower. The largest fall in a barrier was 41 kJ/mol (13%). The reaction enthalpies moved by a mean of 0.1 kJ/mol (0.04%). That leaves out 1 whose repeat hadn't ended.", "products_less_reactants": {"enthalpy_at_298_K_kJ_per_mol": {"ωB97M-V": 431.6, "PBE0-D3(BJ)": 435.4, "r²SCAN-D4": 437.2, "ωB97M(2)": 443.2, "CCSD(T)": 439.3}, "agreement": "The 5 values agree on its sign. They span 12 kJ/mol, or 3% of ωB97M-V's.", "its_parts_kJ_per_mol": {"ωB97M-V electronic energy": 442.1, "spin–orbit shift": -1.6, "PBE0-D3(BJ) zero-point energy": -10.5, "heating to 298 K": 1.7}, "PBE0-D3(BJ)_entropy_at_298_K_J_per_mol_K": 166, "ωB97M-V_Gibbs_energy_at_1_bar_kJ_per_mol": {"298 K": 382, "500 K": 346, "700 K": 311}, "D3(BJ)_dispersion's_part_of_PBE0's_value_kJ_per_mol": 6.6}, "the_broken_bond_in_PBE0-D3(BJ)": {"ligand": "NCO", "distances_Å": {"Ta–N": 1.934}, "bond_order": 0.95, "relaxed_force_constant_N_per_m": 404, "ligand's_intrinsic_charge_e": -0.32, "ligand's_Bader_charge_e": -0.56, "electronic_energy_to_part_the_unrelaxed_fragments_kJ_per_mol": 509, "their_relaxation_afterwards_kJ_per_mol": {"the rest": -61, "the ligand": -3}}, "ceilings_on_the_rate": {"method": "A rough ceiling, as no path was searched: the equilibrium constant, times the rate at which the two products would rejoin if every collision of hard spheres 5 Å across did so, and at most kT/h. A barrier to rejoining, a change of spin or the need to line up makes the real rate lower, perhaps by powers of ten. It's the forward rate alone, in the high-pressure limit, so a small molecule at a reactor's pressure can be far slower, and a surface far faster. The rates aren't checked against measurements, and an error of 10 kJ/mol changes one 8-fold at 300 °C. The methods share their entropies, whose error can be tenfold too, and isn't in the spread.", "200 °C": {"log10_of_the_rate_per_s": {"ωB97M-V": -29.0, "PBE0-D3(BJ)": -29.4, "r²SCAN-D4": -29.6, "ωB97M(2)": -30.2, "CCSD(T)": -29.8}, "spread_across_methods_in_powers_of_ten": 1.3, "in_ωB97M-V": {"set_by": "the products' parting", "ΔH_kJ_per_mol": 430, "log10_of_the_prefactor_of_exp(−ΔH/RT)_per_s": 18.6}}, "300 °C": {"log10_of_the_rate_per_s": {"ωB97M-V": -20.6, "PBE0-D3(BJ)": -21.0, "r²SCAN-D4": -21.1, "ωB97M(2)": -21.7, "CCSD(T)": -21.3}, "spread_across_methods_in_powers_of_ten": 1.1, "in_ωB97M-V": {"set_by": "the products' parting", "ΔH_kJ_per_mol": 429, "log10_of_the_prefactor_of_exp(−ΔH/RT)_per_s": 18.5}}, "400 °C": {"log10_of_the_rate_per_s": {"ωB97M-V": -14.7, "PBE0-D3(BJ)": -15.0, "r²SCAN-D4": -15.2, "ωB97M(2)": -15.6, "CCSD(T)": -15.3}, "spread_across_methods_in_powers_of_ten": 0.9, "in_ωB97M-V": {"set_by": "the products' parting", "ΔH_kJ_per_mol": 429, "log10_of_the_prefactor_of_exp(−ΔH/RT)_per_s": 18.5}}}, "species": [{"species": "TaF4(NCO)", "name": "tetrafluoro(isocyanato)tantalum", "formula": "CF4NOTa", "spin": "singlet", "starts_relaxed": {"by the learned potential": 24, "by DFT, until clearly higher": 4}, "in_PBE0-D3(BJ)": {"bonds_to_the_centre": [{"ligand": "F", "count": 2, "distances_Å": {"Ta–F": 1.846}, "bond_order": 0.86, "relaxed_force_constant_N_per_m": 469, "ligand's_intrinsic_charge_e": -0.44}, {"ligand": "F", "count": 2, "distances_Å": {"Ta–F": 1.876}, "bond_order": 0.79, "relaxed_force_constant_N_per_m": 439, "ligand's_intrinsic_charge_e": -0.48}, {"ligand": "NCO", "count": 1, "distances_Å": {"Ta–N": 1.934}, "bond_order": 0.95, "relaxed_force_constant_N_per_m": 404, "ligand's_intrinsic_charge_e": -0.32}], "angles_degrees": {"F–Ta–F": [88, 126, 172], "F–Ta–N": [94, 117]}, "centre's_charge_e": {"intrinsic": 2.16, "Bader": 3.19}, "dipole_moment_D": 0.85, "highest_filled_level_eV": -10.05, "orbital_gap_eV": 7.23, "zero_point_energy_kJ_per_mol": 58.9, "entropy_at_298_K_J_per_mol_K": 406, "strongest_harmonic_infrared_bands_[cm⁻¹,km/mol]": [[657, 290], [703, 180], [725, 114], [1505, 144], [2385, 1944]], "atoms_Å": "Ta 0.000 0.000 0.000; F -1.299 -1.058 -0.774; F 1.161 -0.524 -1.377; F 0.359 1.755 -0.446; F -1.308 0.633 1.187; O 2.392 -1.777 3.092; C 1.747 -1.298 2.262; N 1.076 -0.797 1.396"}}, {"species": "TaF4", "name": "tantalum tetrafluoride", "formula": "F4Ta", "spin": "doublet", "⟨S²⟩_in_ωB97M-V": 0.751, "starts_relaxed": {"by the learned potential": 16, "by DFT, until clearly higher": 5}, "in_PBE0-D3(BJ)": {"bonds_to_the_centre": [{"ligand": "F", "count": 4, "distances_Å": {"Ta–F": 1.857}, "bond_order": 0.85, "relaxed_force_constant_N_per_m": 473, "ligand's_intrinsic_charge_e": -0.47}], "angles_degrees": {"F–Ta–F": [97, 140]}, "centre's_charge_e": {"intrinsic": 1.87, "Bader": 2.7}, "centre's_intrinsic_spin_population": 0.96, "dipole_moment_D": 0.0, "highest_filled_level_eV": -6.6, "orbital_gap_eV": 3.92, "zero_point_energy_kJ_per_mol": 21.7, "entropy_at_298_K_J_per_mol_K": 340, "strongest_harmonic_infrared_bands_[cm⁻¹,km/mol]": [[161, 44], [672, 56], [682, 401]], "atoms_Å": "Ta 0.000 0.000 0.000; F 0.083 1.720 -0.693; F -1.391 0.309 1.191; F 1.829 -0.321 0.011; F -0.521 -1.708 -0.510"}}, {"species": "NCO", "name": "the neutral radical of the isocyanato ligand", "formula": "CNO", "smiles": "[N]=C=O", "spin": "doublet", "⟨S²⟩_in_ωB97M-V": 0.764}], "run_times": ["search over shapes, conformers and spins, with the learned potential OrbMol-v2, 3 runs (3 to 8 atoms): 10 to 50 s each on 4 vCPUs (AMD EPYC).", "PBE0-D3(BJ) relaxations and vibrations, in the DFT code (8 atoms): 727 s on 8 vCPUs (AMD EPYC).", "single points in four functionals, with PBE0's charges and bond orders, in the DFT code (8 atoms): 64 s on 8 vCPUs (AMD EPYC).", "PBE0-D3(BJ) relaxations and vibrations, in the DFT code, 2 runs (3 to 5 atoms): 67 to 732 s each on 4 vCPUs (AMD EPYC, Intel Xeon).", "single points in four functionals, with PBE0's charges and bond orders, in the DFT code, 2 runs (3 to 5 atoms): 20 to 60 s each on 4 vCPUs (AMD EPYC).", "PBE0 single points without and with spin–orbit coupling, in the DFT code, 3 runs (3 to 8 atoms): 14 to 18 s each on 4 vCPUs (AMD EPYC).", "CCSD(T) in a triple-zeta basis, and MP2 in a quadruple-zeta one, in the DFT code (8 atoms): 118 s on 16 vCPUs (AMD EPYC).", "CCSD(T) in a triple-zeta basis, and MP2 in a quadruple-zeta one, in the DFT code (5 atoms): 168 s on 8 vCPUs (AMD EPYC).", "CCSD(T) in a triple-zeta basis, and MP2 in a quadruple-zeta one, in the DFT code (3 atoms): 20 s on 4 vCPUs (AMD EPYC).", "PBE0-D3(BJ) single points of the two unrelaxed fragments, in the DFT code (5 atoms): 18 s on 4 vCPUs (AMD EPYC)."]}